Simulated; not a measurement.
{"formula": "CdS", "space_group": "F-43m", "property": "a dopant's or impurity's charge states, levels and formation energy", "of": {"defect": "Sr on Cd's site"}, "series": ["Guests on Cd's site in CdS (F-43m)", "Sr on Cd's site in different crystals"], "results": {"r²SCAN": {"method": {"name": "r²SCAN supercell at one k-point, searched from several starting structures in PBEsol, corrected for its size, and set against HSE06's band edges, with the energies of the states that are stable or nearly so from a larger supercell of 128 atoms", "program": "VASP 6.6.1 for the supercells and the alignment of the band edges, and our DFT code for the host's permittivities, gap in HSE06 and competing phases, with our own scripts for the search, the relaxations and the size correction", "known_error": "As it's run here, against 16 measured levels of s and p elements on a site (12 in Si or Ge), this method was 0.09 eV off on average, or 7% of the gap (34% at worst), where guessing mid-gap is 31% off. That passed our mark. It gave no value for 2 more. The tests of the method as it's run here weren't blind: the calculation, and our rules for which values count, were refined after results on those cases had been seen, though nothing was fitted to them. Formation energies were checked only for 8 interstitial 3d metals in Si, and were 0.43 eV (16%) from measured ones on average, and mostly too low.", "formation_energies": "They are VASP's, all raised by 0.01 eV, which is our DFT code's difference from it on single points at a charge of 0, each with its own elements. That is because VASP's PAW files here are lighter."}, "values": {"host_band_gap_in_HSE06_eV": 2.11, "stable_charges": [0], "transition_levels": [], "formation_energy_with_fermi_level_at_valence_band_top_eV": {"+2": 1.16, "0": 1.01}, "formation_energy_with_fermi_level_in_mid_gap_eV": 1.01, "growth_for_these_energies": {"favours_the_defect": "most", "chemical_potentials_from_elements_at_0_K_eV": {"Sr": -4.89, "Cd": -1.61}, "in_equilibrium_with": ["solid SrS from the Materials Project"]}}, "bader_charges": {"method": "Bader's partition of r²SCAN's density in our DFT code, on VASP's structures and spins, in units of e. They are usually much smaller than formal charges.", "by_the_cell's_charge": {"0": {"guest": 1.52, "atom_that_it_replaces": 0.94, "nearest_neighbours": [{"element": "S", "count": 4, "mean_charge": -1.07, "in_the_perfect_crystal": -0.94}]}}}, "second_code": {"method": "Our DFT code repeated the stable states in r²SCAN as single points on VASP's structures and spins, with its own PAW files and its own energies of the elements. It then searched each for a lower electronic state, with the spin free and the atoms held. The structures, the band edges, any change in a larger supercell and any hydrogen-like estimate are taken from the first calculation, so those aren't checked.", "formation_energy_from_the_elements_in_mid_gap": {"VASP_eV": -2.27, "dft_eV": -2.27, "difference_as_percent": 0.3}, "search_by_charge": {"0": "It found no state more than 0.05 eV lower."}}}, "HSE06": {"method": {"name": "HSE06 supercell at one k-point, with the atoms relaxed from where r²SCAN left them after a search in PBEsol, and corrected for its size, with r²SCAN's changes of energy in a larger supercell of 128 atoms", "program": "Our DFT code, after the semilocal runs in VASP 6.6.1, with our own scripts for the search, the relaxations and the size correction", "known_error": "As it's run here, against 18 measured levels of s and p elements on a site (13 in Si or Ge), this method was 0.08 eV off on average, or 9% of the gap (36% at worst), and mostly too high, where guessing mid-gap is 32% off. That passed our mark. The tests of the method as it's run here weren't blind: the calculation, and our rules for which values count, were refined after results on those cases had been seen, though nothing was fitted to them."}, "values": {"host_band_gap_eV": 2.11, "stable_charges": [0], "transition_levels": []}}, "DD-RSH-CAM": {"method": {"name": "DD-RSH-CAM supercell at one k-point, with the atoms relaxed from where r²SCAN left them after a search in PBEsol, and corrected for its size, with r²SCAN's changes of energy in a larger supercell of 128 atoms", "program": "Our DFT code, after the semilocal runs in VASP 6.6.1, with our own scripts for the search, the relaxations and the size correction", "known_error": "As it's run here, against 16 measured levels of s and p elements on a site (13 in Si or Ge), this method was 0.10 eV off on average, or 10% of the gap (42% at worst), and mostly too high, where guessing mid-gap is 31% off. That passed our mark. It gave no value for 2 more. The tests of the method as it's run here weren't blind: the calculation, and our rules for which values count, were refined after results on those cases had been seen, though nothing was fitted to them."}, "values": {"host_band_gap_eV": 2.68, "stable_charges": [2, 0], "further_charges_may_be_stable": true, "transition_levels": [{"charges": "+2/0", "above_valence_band_eV": 0.29, "below_conduction_band_eV": 2.39}]}}}, "agreement": "The functionals r²SCAN, HSE06 and DD-RSH-CAM disagree on whether this defect can turn positive (a donor level): in r²SCAN and HSE06 it is stable at a charge of 0; in DD-RSH-CAM at +2 and 0. A level counts here however deep it is, and needn't dope the crystal. Further charges may be stable in DD-RSH-CAM. No level has a value in two of them. These results aren't independent: the hybrids start from r²SCAN's structures and spins, or from each other's, and try no other charge, and r²SCAN takes HSE06's band edges.", "formation_energy_from_the_elements_in_mid_gap": {"about": "The guest comes from its element at 0 K, and any atom that it replaces returns to its own, so no compound limits their chemical potentials. The Fermi level is in the middle of HSE06's gap, and each method has its own lowest charge there. The elements have r²SCAN's structures and magnetic orders in each method, but for weak moments and moves worth under 0.05 eV, and any change that r²SCAN found in a larger supercell is added in each. Unless it's noted otherwise, the r²SCAN and rev-vdW-DF2 values are VASP's, shifted by our DFT code's difference from it on single points in r²SCAN. The HSE06 value comes from the same code and supercells as its levels, with no dispersion forces. The rev-vdW-DF2 value comes from single points in VASP on r²SCAN's structures and spins, at each charge within 0.5 eV of the lowest in r²SCAN. HSE06's and rev-vdW-DF2's formation energies haven't been checked against measurements.", "r²SCAN": {"program": "VASP, shifted towards our DFT code", "charge": 0, "energy_eV": -2.27}, "HSE06": {"program": "our DFT code", "charge": 0, "energy_eV": -2.18, "by_charge_with_fermi_level_at_valence_band_top_eV": {"0": -2.18}}, "rev-vdW-DF2": {"program": "VASP, shifted towards our DFT code", "charge": 0, "energy_eV": -2.22}, "agreement": {"on_the_sign": "they agree", "spread_eV": 0.09, "spread_as_percent_of_the_mean_size": 4}}, "explaining_quantities": {"about": "These are for the first supercell, and the charges that came out stable, except those whose energy is only an estimate. Each functional relaxes from the last one's structure, and stops once it's predicted to gain under 8 meV more (16 in r²SCAN, after its first step), so distances may be a few hundredths of an Å off its own minimum, or still the last one's. One k-point can split bonds that should be equal, by as much as 6% for a soft centre in a narrow gap, and so a splitting of that size doesn't show a real distortion. A guest's move off its site may be false too. Orbitals are Kohn–Sham ones at the supercell's one k-point, which misses the band edges, and count from that functional's own valence-band top with no correction for the cell's charge, so they aren't transition levels. The nearest atoms needn't all be bonded.", "host_band_edges_on_r²SCAN's_structure_with_the_mean_potentials_aligned": {"r²SCAN": {"valence_band_top_eV": 0.0, "conduction_band_bottom_eV": 1.53}, "HSE06": {"valence_band_top_eV": -0.39, "conduction_band_bottom_eV": 1.72}}, "host_static_permittivity_in_r²SCAN_principal_values": [9.1, 9.1, 9.1], "r²SCAN": {"moments_and_shares": "within VASP's atomic spheres", "nearest_atoms_of_the_replaced_atom_Å": {"S": [2.54, 2.54, 2.55, 2.55]}, "by_charge": {"0": {"no_atom_moved_in_this_functional": true, "nearest_atoms_Å": {"S": [2.78, 2.78, 2.79, 2.8]}, "guest_off_its_site_Å": 0.07, "largest_move_of_a_host_atom_Å": 0.26, "the_cell's_moment_μB": 0, "highest_filled_orbital": {"eV": -0.09, "percent_on_the_guest": 1}, "lowest_empty_orbital": {"eV": 2.45, "percent_on_the_guest": 1}}}}, "HSE06": {"moments_and_shares": "Hirshfeld's and Voronoi's, in our DFT code", "nearest_atoms_of_the_replaced_atom_Å": {"S": [2.54, 2.54, 2.55, 2.55]}, "by_charge": {"0": {"no_atom_moved_in_this_functional": true, "nearest_atoms_Å": {"S": [2.78, 2.78, 2.79, 2.8]}, "guest_off_its_site_Å": 0.07, "largest_move_of_a_host_atom_Å": 0.26, "the_cell's_moment_μB": 0, "highest_filled_orbital": {"eV": -0.12, "percent_on_the_guest": 1}, "lowest_empty_orbital": {"eV": 3.05, "percent_on_the_guest": 1}}}}, "DD-RSH-CAM": {"moments_and_shares": "Hirshfeld's and Voronoi's, in our DFT code", "nearest_atoms_of_the_replaced_atom_Å": {"S": [2.54, 2.54, 2.55, 2.55]}, "by_charge": {"+2": {"nearest_atoms_Å": {"S": [2.76, 2.76, 2.87, 3.12], "Cd": [3.43, 3.43]}, "guest_off_its_site_Å": 1.48, "largest_move_of_a_host_atom_Å": 1.34, "the_cell's_moment_μB": 0, "highest_filled_orbital": {"eV": -0.1, "percent_on_the_guest": 1}, "lowest_empty_orbital": {"eV": 3.22, "percent_on_the_guest": 1}}, "0": {"nearest_atoms_Å": {"S": [2.75, 2.76, 2.76, 2.77]}, "guest_off_its_site_Å": 0.07, "largest_move_of_a_host_atom_Å": 0.24, "the_cell's_moment_μB": 0, "highest_filled_orbital": {"eV": -0.14, "percent_on_the_guest": 1}, "lowest_empty_orbital": {"eV": 3.67, "percent_on_the_guest": 1}}}}}, "structure": {"host": {"relaxed_in": "r²SCAN", "relaxed_by": "our DFT code", "cell": {"a": 5.878}, "sites": [["Cd", "4a", 0, 0, 0], ["S", "4c", 0.25, 0.25, 0.25]], "starting_structure": "a measured one from the Crystallography Open Database"}, "defect_in_r²SCAN": {"supercell_vectors_Å": [[-8.816, 0.0, 8.816], [0.0, 8.816, 8.816], [-8.816, 8.816, 0.0]], "the_16_nearest_atoms_from_the_guest_by_charge_Å": {"0": [["S", 1.65, -1.56, -1.6], ["S", -1.6, -1.56, 1.65], ["S", 1.6, 1.62, 1.6], ["S", -1.59, 1.67, -1.59], ["Cd", -2.96, -2.93, 0.03], ["Cd", 0.04, -2.93, -2.96], ["Cd", -2.96, 0.05, -2.96], ["Cd", 3.02, -2.91, 0.03], ["Cd", 0.03, -2.91, 3.01], ["Cd", -2.95, 0.07, 3.01], ["Cd", 3.01, 0.07, -2.95], ["Cd", 2.99, 0.05, 2.99], ["Cd", -2.94, 3.04, 0.03], ["Cd", 0.03, 3.04, -2.94], ["Cd", 0.03, 3.01, 2.99], ["Cd", 2.99, 3.01, 0.03]]}}}, "notes": {"on all the methods": ["Charges from +2 to −2 were calculated, in a supercell of 54 atoms whose images lie 12.5 Å apart. There, at one mean-value k-point, away from Γ, VASP relaxed 34 defect structures with PBEsol, and then, with r²SCAN, the best at each charge that the defect held. A relaxation stops, often at its first step in the second functional, once it is predicted to gain under 4 meV more in the first or 8 meV in the second (16 after its first step), and that gain is counted. One that runs out of steps may have up to 50 meV left. The size correction (after Kumagai and Oba) uses a static permittivity of 9.1. Of the structures in PBEsol, 16 began from random distortions, at charges of +2 and 0, and twelve of these came to no usable end. Where PBEsol left other forms near the best there, the lowest few were relaxed in r²SCAN too. Last, one in PBEsol began from the best structure of a nearby charge. That stage found no clearly lower state that is counted.", "An electron that might trap itself beside it wasn't sought.", "Only the nearest neighbours are listed, so longer bonds may be left out.", "Every value leaves out spin–orbit coupling, which in r²SCAN narrows the host's gap by 0.02 eV (1%).", "The host was relaxed with its symmetry kept. On a coarser k-mesh that both codes took, VASP's gap with the supercell's PAW files differs from our DFT code's in HSE06 by −0.006 eV (−0.3%), and in DD-RSH-CAM by +0.008 eV (+0.3%).", "DD-RSH-CAM's share of exact exchange comes from the electronic permittivity in r²SCAN, and wasn't made self-consistent. Fitted to the screening in the random-phase approximation on r²SCAN's bands, its inverse range is 1.23 Å⁻¹.", "The search can still miss a lower structure. In 91 settled defects of a random sample, twelve further random starting structures at each charge that they held lowered the least energy at some Fermi level by over 0.1 eV in 11, in r²SCAN's first supercell. The median of those falls was 0.4 eV (17% of the gap), and the largest 1.9 eV. Counting unstable charges too, 27 of 424 states fell by over 0.1 eV. This record's values include no such further random structures.", "To scale any error here, 0.1 eV is 4.7% of this crystal's gap in HSE06. The tests and other runs of ours that the methods' notes cite mostly used earlier builds of the programs."], "on r²SCAN": ["Aligned by the mean electrostatic potential, HSE06's valence-band top lies 0.39 eV below r²SCAN's, and its conduction-band bottom 0.19 eV above r²SCAN's, whose gap is 1.53 eV with the supercell's settings. Unless it is said below, a deep level stays put while those edges move, so its depth changes by that edge's shift.", "With r²SCAN, VASP also relaxed the states that are stable or nearly so in a larger supercell, of 128 atoms whose images lie 16.6 Å apart, and corrected them likewise. That changed their energies by −0.03 eV at +2 and −0.07 eV at 0. The results include those changes, while the structures are the first cell's. Any other charge takes the change of the nearest one that was repeated. Counting from the valence-band top, the first cell alone gave no level in the gap.", "The defect is neutral at every Fermi level, with no level in the gap. No positive state was found to be stable in the gap (though the crossing (+2/0) lies only 0.08 eV inside the valence band).", "At a charge of 0, it has 4 S at 2.79 Å, where Cd had 4 S at 2.55 Å.", "At a charge of +2 it or the atoms near it can rearrange, but the best such structure that was found misses being stable by 0.15 eV where it comes nearest: it has 4 S at 2.79 to 3.09 Å, where Cd had 4 S at 2.55 Å, and lies 1.5 Å off the site, and one S atom has moved 1.3 Å towards the defect's site, and two S have formed a bond of 2.10 Å.", "The chemical potentials rest on energies at 0 K in r²SCAN, by our DFT code, of the elements, the host and any competing phases, each relaxed within its symmetry and searched for lower magnetic states in small cells. Those phases were picked from lists of known and predicted crystals by earlier calculations and learned potentials' estimates, so one may have been missed. Unmeasured cells that seem to be only the host with a little of the guest weren't counted.", "The formation energy depends only on the difference between the two chemical potentials, and other pairs may give the same."], "on HSE06": ["Our DFT code then relaxed the perfect cell and two of the defect's structures in HSE06, on the same lattice. The perfect cell's atoms hardly moved. The valence-band top is the perfect cell's highest level, moved by HSE06's step from its k-point to the true top, and the gap of 2.1 eV is HSE06's by our DFT code.", "At each structure's end our DFT code searched for a lower electronic state, with the net spin free. The atoms were held in that search, so it can miss a state that is lower only once they have moved. For the states that count it found none more than 0.03 eV lower.", "With r²SCAN, VASP also relaxed the states that are stable or nearly so in a larger supercell, of 128 atoms whose images lie 16.6 Å apart, and corrected them likewise. That changed their energies by −0.03 eV at +2 and −0.07 eV at 0. HSE06 wasn't run in that cell, and its energies at those charges are given the same changes. Any other charge takes the change of the nearest one that was repeated.", "The defect is neutral at every Fermi level, with no level found in the gap. No positive state was found to be stable in the gap (though the crossing (+2/0) lies only 0.05 eV inside the valence band). No negative state was found to be stable in the gap.", "Counting from the valence-band top, the study from r²SCAN's energies, in the same gap, has no level in the gap.", "At a charge of 0, it has 4 S at 2.79 Å, where Cd had 4 S at 2.55 Å.", "At a charge of +2 it can rearrange, but the best such structure that was found misses being stable by 0.11 eV where it comes nearest: it has 4 S at 2.77 to 3.14 Å, where Cd had 4 S at 2.55 Å, and lies 1.5 Å off the site, and one S atom has moved 1.3 Å towards the defect's site, and two S have formed a bond of 2.10 Å.", "The defect's own relaxation in HSE06 gained 0.01 eV at +2 and 0.00 eV at 0."], "on DD-RSH-CAM": ["Our DFT code then relaxed the perfect cell and two of the defect's structures in DD-RSH-CAM, on the same lattice. The perfect cell's atoms hardly moved. The valence-band top is the perfect cell's highest level, moved by DD-RSH-CAM's step from its k-point to the true top, and the gap of 2.7 eV is DD-RSH-CAM's by our DFT code. DD-RSH-CAM's share of exact exchange falls from 100% at short range to 18% at long range, which is the inverse of the crystal's electronic permittivity, and is half way between at 0.4 Å.", "At each structure's end our DFT code searched for a lower electronic state, with the net spin free. The atoms were held in that search, so it can miss a state that is lower only once they have moved. For the states that count it found none more than 0.03 eV lower.", "With r²SCAN, VASP also relaxed the states that are stable or nearly so in a larger supercell, of 128 atoms whose images lie 16.6 Å apart, and corrected them likewise. That changed their energies by −0.03 eV at +2 and −0.07 eV at 0. DD-RSH-CAM wasn't run in that cell, and its energies at those charges are given the same changes. Any other charge takes the change of the nearest one that was repeated.", "As the Fermi level rises through the gap, the defect's charge goes from +2 to 0. (+2/0) lies 0.29 eV above the valence-band top and 2.39 eV below the conduction-band bottom. It takes more than one electron at once, and there the charge +1 lies at most 0.29 eV higher (which is what a free hole adds to the charge of 0), so the size of any negative U isn't known. No negative state was found to be stable in the gap.", "Counting from the valence-band top, the study from r²SCAN's energies, in HSE06's gap of 2.1 eV, has no level in the gap.", "At a charge of 0, it has 4 S at 2.76 Å, where Cd had 4 S at 2.55 Å. At a charge of +2, it has 4 S at 2.76 to 3.12 Å, where Cd had 4 S at 2.55 Å, and lies 1.5 Å off the site, and one S atom has moved 1.3 Å towards the defect's site, and two S have formed a bond of 2.09 Å.", "The defect's own relaxation in DD-RSH-CAM gained 0.01 eV at +2 and 0.00 eV at 0.", "That near the valence-band top, and at so high a charge, (+2/0) may not lie in the gap at all, given the error of the correction for the cell's size.", "This Sr has no valence electron left to give once the defect's charge is 0, so at +2 the further holes are on the host's atoms."]}, "run_times": ["HSE06 single point, with a search for lower states, in our DFT code (54 atoms): 143 s on 8 vCPUs (AMD EPYC).", "HSE06 relaxation, with a search for lower states, in our DFT code, 3 runs (54 atoms): 67 to 212 s each on 8 vCPUs (AMD EPYC).", "HSE06 band edges of the host in our DFT code (2 atoms): 5 s on 16 vCPUs (AMD EPYC).", "DD-RSH-CAM single point, with a search for lower states, in our DFT code (54 atoms): 201 s on 8 vCPUs (AMD EPYC).", "DD-RSH-CAM relaxation, with a search for lower states, in our DFT code, 3 runs (54 atoms): 152 to 526 s each on 8 vCPUs (AMD EPYC).", "DD-RSH-CAM band edges of the host in our DFT code (2 atoms): 7 s on 16 vCPUs (AMD EPYC).", "HSE06 single point of a reference in our DFT code, 2 runs (1 to 2 atoms): 14 to 17 s each on 8 vCPUs (AMD EPYC, Intel Xeon).", "r²SCAN single point, with a search for lower states, in our DFT code, 2 runs (54 atoms): 38 to 43 s each on 8 vCPUs (AMD EPYC).", "r²SCAN single point of a reference in our DFT code, 2 runs (1 to 2 atoms): 2 to 5 s each on 8 vCPUs (AMD EPYC)."]}